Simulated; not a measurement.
{"formula": "SrLaTa2O3N3", "space_group": "P1", "property": "spin–orbit splittings at the band edges", "method": {"name": "r²SCAN with spin–orbit coupling", "program": "dft", "known_error": "In our tests on 11 semiconductors with no atom heavier than tellurium, r²SCAN's split-off energies were typically 5% under the measured ones (in Carrier and Wei, arXiv:cond-mat/0403409), while its gaps are usually too narrow, and its spin splittings have had only one test against measurement (Sakano et al., arXiv:1205.3005)."}, "notes": ["The bands, and so the gap, were made self-consistent with spin–orbit coupling, with no atom moved.", "Coordinates of k are in the reciprocal axes of the conventional cell.", "The remaining notes are on the crystal's structure and ground state.", "The gap in r²SCAN is typically 20 to 30% too narrow, by our tests."], "structure": {"cell": {"a": 5.646, "b": 5.652, "c": 8.292, "alpha": 89.95, "beta": 89.92, "gamma": 89.09}, "sites": [["Sr", "1a", 0, 0, 0], ["Sr", "1a", 0.5019, 0.5237, 0.4972], ["La", "1a", 0.505, 0.4974, 0.9989], ["La", "1a", 1.0023, 0.0331, 0.5009], ["Ta", "1a", 0.0063, 0.5191, 0.755], ["Ta", "1a", 0.4925, 0, 0.7563], ["Ta", "1a", 0.505, 0.0224, 0.2557], ["Ta", "1a", 0.9945, 0.5061, 0.2555], ["O", "1a", 0.1999, 0.2154, 0.7583], ["O", "1a", 0.214, 0.2238, 0.2126], ["O", "1a", 0.2932, 0.7127, 0.2142], ["O", "1a", 0.7055, 0.2941, 0.7195], ["O", "1a", 0.786, 0.8013, 0.7069], ["O", "1a", 0.7949, 0.8043, 0.2647], ["N", "1a", 0.0307, 0.4905, 0.4858], ["N", "1a", 0.2871, 0.7149, 0.7561], ["N", "1a", 0.4413, 0.0126, 0.4845], ["N", "1a", 0.53, 0.0046, 0.9855], ["N", "1a", 0.7158, 0.2934, 0.2516], ["N", "1a", 0.9438, 0.5239, 0.985]], "relaxed_in": "r²SCAN", "starting_structure": "a calculated one from the Materials Project"}, "values": {"r²SCAN_gap_without_the_coupling_eV": 1.42, "r²SCAN_gap_with_the_coupling_eV": 1.37, "valence_top_at": "near k = (0.15, −0.15, 0.04)", "conduction_bottom_at": "near k = (0.01, −0.01, 0.06)", "valence_spin_splitting_meV": 7, "conduction_spin_splitting_meV": 18, "conduction_spin_splitting_coefficient_α_eV_Å": 0.23}, "ground_state": {"method": "r²SCAN", "program": "dft", "energy_above_hull_meV_per_atom": 44, "magnetic_order": "none"}, "notes_on_the_results": {"notes": ["Without the coupling, neither edge is a threefold level that lies clear of the other bands, so no split-off energy is given.", "Spins at the valence edge: the band's two branches lie 6.8 meV apart. The edge is a valley away from the k-points at which time reversal makes them meet, so it has no linear coefficient.", "Spins at the conduction edge: the band's two branches lie 18 meV apart. The edge lies 0.050 Å⁻¹ from Γ, where time reversal makes them meet, and 4.3 meV lower than the band there. Near Γ they part by 2αk, with a linear coefficient α of 0.23 eV Å roughly along [1 −2 1], 0.12 roughly along [3 1 −1], and next to nothing at right angles to both. The spins mix Rashba's pattern with a radial one. Their component along any one axis makes up at most 80% of their squared length, with each direction of k weighted by its splitting squared. But the spin–orbit field that splits the branches keeps less to one axis than the spins do, since they follow it more fully along some axes than along others. The field's share, which is the largest α² over the sum of α² along α's three principal axes, is 75%, and counts as the overall share. Rashba's pattern makes up 53% of the spins' squared length, with the same weights."]}, "run_times": {"this_property": ["r²SCAN+SOC single point with band energies (20 atoms, 36 k-points, with a search for the band edges over many further k-points): 1.7 min on 16 vCPUs (AMD EPYC)."]}}